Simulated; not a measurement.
{"formula": "KHg2Cl5", "space_group": "Cmcm", "property": "relaxed structure and formation energy", "method": {"name": "r²SCAN+rVV10", "program": "dft"}, "notes": ["A learned potential took the relaxation's first steps, and DFT finished it. No distortion of lower symmetry was looked for, except any that an order of spins or orbitals brings, so the crystal may be unstable against one.", "The values with spin–orbit coupling rest on a further run, with no atom moved. All the others leave it out.", "The hull is built from a list of measured and predicted phases of these elements, in the same method. Most of those were relaxed by a learned potential and then loosely by DFT, which in a few left the potential's cell as it was.", "A label such as Cl1 counts that element's sites, in the structure's order.", "The formation energy is relative to bcc K, solid Hg and Cl₂ molecules.", "Our list of phases has no other structure of this formula, so none was compared.", "The gap of a halide in r²SCAN+rVV10 is typically 25 to 35% too narrow, by our tests."], "values": {"formation_energy_eV_per_atom": -1.134, "energy_above_hull_meV_per_atom": 94, "cohesive_energy_eV_per_atom": 2.26, "band_gap_eV": 1.92, "gap_is_direct": false, "least_direct_gap_eV": 2.1, "density_g_per_cm3": 4.13, "volume_Å3_per_atom": 31.01, "magnetic_order": "none", "formation_energy_with_spin_orbit_eV_per_atom": -1.128, "band_gap_with_spin_orbit_eV": 1.87, "least_direct_gap_with_spin_orbit_eV": 2.06, "dimensions_of_bonding": 3, "is_polar": false, "nearest_neighbours_Å": {"Hg–Cl": 2.51, "K–Cl": 3.05}, "neighbours": {"K": "6 Cl (2 at 3.05, 2 at 3.09 and 2 at 3.26 Å)", "Hg": "5 Cl at 2.51 to 2.75 Å [HgCl₅ trigonal bipyramid]", "Cl1": "2 Hg at 2.70 Å (147° apart) and 2 K at 3.05 Å", "Cl2": "2 Hg at 2.51 and 2.75 Å (93° apart) and 1 K at 3.09 Å", "Cl3": "2 Hg at 2.57 Å (119° apart) and 1 K at 3.26 Å"}, "shortest_distances_of_other_pairs_Å": {"Hg–Hg": 3.83}, "lowest_mixture_of_other_formulas": [{"formula": "KHg5Cl11", "space_group": "C2/m", "share_of_atoms": 0.531, "formation_energy_eV_per_atom": -1.026, "structure_is_from": "the Materials Project"}, {"formula": "KHgCl3", "space_group": "Pnma", "share_of_atoms": 0.469, "formation_energy_eV_per_atom": -1.458, "structure_is_by_analogy": true}], "energy_above_that_mixture_meV_per_atom": 94}, "structure": {"cell": {"a": 4.416, "b": 15.077, "c": 14.903}, "sites": [["K", "4c", 0, 0.2073, 0.25], ["Hg", "8f", 0, 0.102, 0.5766], ["Cl", "4c", 0, 0.8465, 0.25], ["Cl", "8f", 0, 0.0623, 0.1033], ["Cl", "8f", 0, 0.3131, 0.0589]], "relaxed_in": "r²SCAN+rVV10", "before_relaxation": {"source": "a calculated one from the Alexandria database", "space_group": "Cmcm", "cell": {"a": 4.523, "b": 15.653, "c": 15.054}, "sites": [["K", "4c", 0, 0.2054, 0.25], ["Hg", "8f", 0, 0.0993, 0.5797], ["Cl", "4c", 0, 0.8393, 0.25], ["Cl", "8f", 0, 0.0604, 0.1038], ["Cl", "8f", 0, 0.3199, 0.0582]]}}, "notes_on_the_results": {"notes": ["Through its 5 Cl, Hg shares an edge with 1 Hg, and corners with 3 Hg (Hg–Cl–Hg 119 to 147°). That count leaves out K.", "No moments survive from a start with parallel spins.", "The band gap is indirect, from a point near k = (0.4, 0, 0) to Γ. The least direct gap lies at Γ. Here k is in the reciprocal axes of the conventional cell."], "on_the_method": {"known_error": "On compounds with a large volume per atom in our tests, it missed measured formation enthalpies by 0.06 eV per atom and volumes by 1.7% on average. Its competing phases and elements may have used any of our builds. Put on one zero, their energies agreed within 0.13 meV per atom in nine of ten, but about one magnetic run in fifty ended in another state."}}, "run_times": {"relaxation_and_ground_state": ["The learned potential PET-MAD, first guess at the structure, which DFT may not use (16 atoms): 15 s on 4 vCPUs (AMD EPYC).", "r²SCAN+rVV10 single point, 2 runs (16 atoms): 27 s (12 k-points) and 43 s (24 k-points, spin-polarised) on 4 vCPUs (Intel Xeon).", "r²SCAN+rVV10 single point (16 atoms, 80 k-points): 20 s on 16 vCPUs (Intel Xeon).", "r²SCAN+rVV10 relaxation (16 atoms, 24 k-points, 8 steps): 15 s on 16 vCPUs (Intel Xeon).", "r²SCAN+rVV10 single point with band energies, 2 runs (16 atoms, 24 k-points): 10 s (bands at 15 k-points) and 20 s (bands at 66 k-points) on 16 vCPUs (Intel Xeon).", "r²SCAN+rVV10+SOC single point with band energies (16 atoms, 12 k-points, bands at 10 k-points): 7 s on 16 vCPUs (AMD EPYC).", "Together these used 25 vCPU-minutes."]}}